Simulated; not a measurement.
{"formula": "Nd(HSeO3)(SeO3)·2H2O", "space_group": "P2_12_12_1", "property": "electric field gradients and quadrupole couplings", "method": {"name": "r²SCAN+rVV10", "program": "our DFT code", "known_error": "In our tests on 74 crystals, 83 quadrupole couplings of various elements lay typically 10% from the measured ones, and within 25% four times in five, though small ones can be far off."}, "notes": ["The gradients are for atoms at rest. Vzz is the tensor's principal value of largest size. A coupling is the size of eQVzz/h, for the isotope's tabulated quadrupole moment Q (Stone, IAEA, INDC(NDS)-0833, 2021). A site's number counts its element's sites in the structure's order.", "Our tests had no ²H. Where water or a CH₃, NH₃ or NH₄ group turns, a measured coupling is an average, and can be far smaller.", "Any hyperfine field from the 4f moments of Nd is left out.", "The remaining notes are on the crystal's structure and ground state.", "Nd is calculated as trivalent, with its 4f electrons held in the core, so their moment and levels are left out. Its PAW file is pslibrary's, regenerated with an added f projector that was set by agreement with VASP.", "The gap in r²SCAN+rVV10 is usually too narrow, but the 4f levels that are left out, above all Pr's and Tb's, can really lie inside a wide gap, and make the real one narrower still."], "caution": "Some of these results are doubtful; see the notes after them.", "structure": {"cell": {"a": 6.742, "b": 7.067, "c": 16.035}, "sites": [["Nd", "4a", 0.1254, 0.1166, 0.2139], ["H", "4a", 0.0181, 0.4261, 0.092], ["H", "4a", 0.0537, 0.2501, 0.8915], ["H", "4a", 0.0948, 0.2608, 0.0315], ["H", "4a", 0.1765, 0.0742, 0.9159], ["H", "4a", 0.2017, 0.1716, 0.5496], ["Se", "4a", 0.1367, 0.3182, 0.4265], ["Se", "4a", 0.1558, 0.38, 0.7264], ["O", "4a", 0.0235, 0.8892, 0.7004], ["O", "4a", 0.0744, 0.2095, 0.5223], ["O", "4a", 0.0816, 0.1649, 0.9379], ["O", "4a", 0.0914, 0.9024, 0.0946], ["O", "4a", 0.0988, 0.3117, 0.0893], ["O", "4a", 0.1475, 0.1195, 0.3671], ["O", "4a", 0.1895, 0.4407, 0.2581], ["O", "4a", 0.1948, 0.7949, 0.2644]], "relaxed_in": "r²SCAN+rVV10", "starting_structure": "a calculated one from the Materials Project"}, "values": {"sites": {"Nd": {"Vzz_1e21_V_per_m2": null}, "H1": {"Vzz_1e21_V_per_m2": 3.67, "asymmetry": 0.11, "isotope": "2H", "quadrupole_coupling_size_MHz": 0.254, "highest_NQR_line_MHz": 0.198}, "H2": {"Vzz_1e21_V_per_m2": 3.7, "asymmetry": 0.13, "isotope": "2H", "quadrupole_coupling_size_MHz": 0.255, "highest_NQR_line_MHz": 0.2}, "H3": {"Vzz_1e21_V_per_m2": 2.84, "asymmetry": 0.17, "isotope": "2H", "quadrupole_coupling_size_MHz": 0.196, "highest_NQR_line_MHz": 0.155}, "H4": {"Vzz_1e21_V_per_m2": 3.88, "asymmetry": 0.12, "isotope": "2H", "quadrupole_coupling_size_MHz": 0.268, "highest_NQR_line_MHz": 0.209}, "H5": {"Vzz_1e21_V_per_m2": 2.8, "asymmetry": 0.18, "isotope": "2H", "quadrupole_coupling_size_MHz": 0.194, "highest_NQR_line_MHz": 0.154}, "Se1": {"Vzz_1e21_V_per_m2": -36.5, "asymmetry": 0.21}, "Se2": {"Vzz_1e21_V_per_m2": -35.5, "asymmetry": 0.12}, "O1": {"Vzz_1e21_V_per_m2": 13.2, "asymmetry": 0.11, "Vzz_axis": "towards a neighbouring Se", "isotope": "17O", "quadrupole_coupling_size_MHz": 8.15, "highest_NQR_line_MHz": 2.44}, "O2": {"Vzz_1e21_V_per_m2": -14.0, "asymmetry": 0.82, "Vzz_axis": "at 90° to the line to its nearest atom, an H", "isotope": "17O", "quadrupole_coupling_size_MHz": 8.65, "highest_NQR_line_MHz": 2.36}, "O3": {"Vzz_1e21_V_per_m2": -14.4, "asymmetry": 0.78, "Vzz_axis": "at 87° to the line to its nearest atom, an H", "isotope": "17O", "quadrupole_coupling_size_MHz": 8.89, "highest_NQR_line_MHz": 2.44}, "O4": {"Vzz_1e21_V_per_m2": 14.5, "asymmetry": 0.29, "Vzz_axis": "towards a neighbouring Se", "isotope": "17O", "quadrupole_coupling_size_MHz": 9.0, "highest_NQR_line_MHz": 2.66}, "O5": {"Vzz_1e21_V_per_m2": -13.0, "asymmetry": 0.8, "Vzz_axis": "at 88° to the line to its nearest atom, an H", "isotope": "17O", "quadrupole_coupling_size_MHz": 8.06, "highest_NQR_line_MHz": 2.21}, "O6": {"Vzz_1e21_V_per_m2": 13.4, "asymmetry": 0.13, "Vzz_axis": "towards a neighbouring Se", "isotope": "17O", "quadrupole_coupling_size_MHz": 8.29, "highest_NQR_line_MHz": 2.48}, "O7": {"Vzz_1e21_V_per_m2": 13.3, "asymmetry": 0.09, "Vzz_axis": "towards a neighbouring Se", "isotope": "17O", "quadrupole_coupling_size_MHz": 8.23, "highest_NQR_line_MHz": 2.46}, "O8": {"Vzz_1e21_V_per_m2": 13.6, "asymmetry": 0.16, "Vzz_axis": "towards a neighbouring Se", "isotope": "17O", "quadrupole_coupling_size_MHz": 8.45, "highest_NQR_line_MHz": 2.52}}}, "ground_state": {"method": "r²SCAN+rVV10", "program": "our DFT code", "energy_above_hull_meV_per_atom": 0, "magnetic_order_without_4f_moments": "none"}, "notes_on_the_results": {"notes": ["In 10²¹ V/m², Vzz comes out as −5.5 (asymmetry 0.88) at Nd. That isn't given as a value, since the 4f electrons are frozen as a round shell, which leaves out their own gradient.", "By Löwdin's projections, O2's p orbital along the axis of Vzz holds 1.90 electrons, and the two across it 1.53 each on average; O3's p orbital along the axis of Vzz holds 1.95 electrons, and the two across it 1.56 each on average; O4's p orbital along the axis of Vzz holds 1.39 electrons, and the two across it 1.79 each on average. These counts move charge from anions to cations, so they compare only between sites with like neighbours, and to about 0.03 electron. In our tests such counts followed large changes of a gradient, but not always those of about 10%.", "Where the asymmetry is near 1, Vzz's sign and axis say little."]}, "run_times": {"this_property": ["Our DFT code, r²SCAN+rVV10 single point with electric field gradients (64 atoms, 60 k-points): 59 s on 16 vCPUs (AMD EPYC).", "Our DFT code, r²SCAN+rVV10 single point (64 atoms, 60 k-points): 84 s on 16 vCPUs (AMD EPYC).", "Together these used 38 vCPU-minutes."]}}